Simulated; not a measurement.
{"formula": "Y3Pt2Zn9", "space_group": "Immm", "property": "electric field gradients and quadrupole couplings", "method": {"name": "r²SCAN", "program": "dft", "known_error": "These runs use's own PAW data, which differ from the ground state's."}, "notes": ["The gradients are for atoms at rest. Vzz is the tensor's principal value of largest size. A coupling is the size of eQVzz/h, for the isotope's tabulated quadrupole moment Q (Stone, IAEA, INDC(NDS)-0833, 2021). A site's number counts its element's sites in the structure's order.", "Spin–orbit coupling is left out, which can move the gradients at and beside Pt. In our tests it moved some heavy elements' by next to nothing, and Bi's in Bi₂Se₃ by over half.", "We haven't compared a gradient at Pt with measurement, so the known error doesn't cover it."], "caution": "Some of these results are doubtful; see the notes after them.", "values": {"sites": {"Y1": {"Vzz_1e21_V_per_m2": 3.64, "asymmetry": 0.08}, "Y2": {"Vzz_1e21_V_per_m2": 3.42, "asymmetry": 0.52}, "Pt": {"Vzz_1e21_V_per_m2": -19.7, "asymmetry": 0.91, "Vzz_axis": "along c"}, "Zn1": {"Vzz_1e21_V_per_m2": 1.38, "asymmetry": 0.78, "isotope": "67Zn", "quadrupole_coupling_size_MHz": 4.08, "highest_NQR_line_MHz": 1.12}, "Zn2": {"Vzz_1e21_V_per_m2": -4.19, "asymmetry": 0.93, "isotope": "67Zn", "quadrupole_coupling_size_MHz": 12.4, "highest_NQR_line_MHz": 3.31}, "Zn3": {"Vzz_1e21_V_per_m2": -4.9, "asymmetry": 0.32, "isotope": "67Zn", "quadrupole_coupling_size_MHz": 14.4, "highest_NQR_line_MHz": 4.25}}}, "structure": {"cell": {"a": 4.225, "b": 8.858, "c": 12.977}, "sites": [["Y", "2a", 0, 0, 0], ["Y", "4i", 0, 0, 0.31], ["Pt", "4h", 0, 0.2087, 0.5], ["Zn", "2d", 0.5, 0, 0.5], ["Zn", "8l", 0, 0.2794, 0.1288], ["Zn", "8l", 0, 0.3594, 0.3278]], "relaxed_in": "r²SCAN", "starting_structure": "a calculated one from the Alexandria database"}, "ground_state": {"method": "r²SCAN", "program": "dft", "energy_above_hull_meV_per_atom": 39, "magnetic_order": "none"}, "notes_on_the_results": {"notes": ["By Löwdin's projections in the DFT code, Pt's d orbitals hold 9.24 electrons, and dxy + dx²−y² − (dxz + dyz)/2 − dz² is +0.02, with z along the axis of Vzz. These counts move charge from anions to cations, so they compare only between sites with like neighbours, and to about 0.03 electron. A positive imbalance makes Vzz more positive, but uneven p orbitals, which aren't counted, often outweigh it.", "The gradient at Pt is what is left of large parts that cancel.", "At Y1, Y2, Zn1, Zn2 and Zn3, a coarser mesh of k-points may change the gradient by up to a quarter, or by 0.04 × 10²¹ V/m² where it is small.", "Where the asymmetry is near 1, Vzz's sign and axis say little."]}, "run_times": {"this_property": ["r²SCAN single point with electric field gradients (14 atoms, 864 k-points): 82 s on 4 vCPUs (Intel Xeon).", "r²SCAN single point with electric field gradients on a coarser k-mesh as a check (14 atoms, 400 k-points): 28 s on 4 vCPUs (Intel Xeon).", "r²SCAN single point (14 atoms, 400 k-points): 19 s on 16 vCPUs (AMD EPYC).", "Together these used 12 vCPU-minutes."]}}